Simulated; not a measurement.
{"material": "amorphous Ga₀.₉La₀.₁O₁.₅ on 4H-SiC", "family": "amorphous insulators on GaN and silicon carbide", "design": {"channel": "4H-SiC", "host": "Ga", "guest": "La", "share": 0.1, "nitrogen": 0}, "what": "one periodic stack of amorphous Ga₀.₉La₀.₁O₁.₅ and 4H-SiC(0001), with two interfaces", "formula": "Ga40La4C120H24O78Si120", "method": "Quenched from the melt with the learned potential PET-MAD, and partly relaxed in r²SCAN with the channel's inner planes held. The barriers use this stack's line-up, HSE06 edges for the channel, and dielectric-dependent PBE0 edges for the vibrating glass. The channel is two mirrored halves, whose backs are capped with hydrogen and face each other across a gap.", "check_against_measurements": {"summary": "Barriers for holes were compared with 18 photoemission values from three groups, mostly of simple oxides on GaN. A change of insulator within one group's values was 0.63 eV off, against 1.03 eV for predicting no change, but among the metal oxides alone it was hardly better than predicting no change. Barriers for electrons failed the same check (1.6 eV off, no better than no change), and oxynitrides, the interface's own dipole and the other properties are unchecked.", "properties": {"barrier for holes": {"bar": "missed, with an error in a change of 0.63 eV, where 0.5 was allowed and predicting no change gives 1.03", "least_change_taken_as_resolved": "0.65 eV"}}, "failed": {"barrier for electrons": "an error in a change of 1.63 eV, against a bar of 0.50 and 1.60 for predicting no change"}}, "known_limit": "Against 12 measured cases on GaN and SiC, ten of this method's conduction edges were within about 0.8 eV, as often high as low. MgO's was about 3 eV too low, and that of an oxide of Al and Ti 1.5 eV too high. So a change in the barrier for electrons between insulators was no better than predicting none.", "caveats": ["By our own rule, a cell is partly crystallised if its cations' strongest Bragg peak is over half a perfect crystal's. Glassy ones have 0.15 to 0.4 of it, and some lie between.", "The hybrid's gaps of these glasses can miss those of real films by about 2 eV either way. Silica's is 9.9 eV against a measured 8.9 (Afanas'ev and Stesmans, 2000), and MgO's barriers on GaN are 2.3 eV for holes and 0.1 for electrons, against a measured 1.2 and 2.8 (Supardan and colleagues, 2019)."], "quench_ps": 13.8, "partly_crystallised": false, "strongest_bragg_peak_of_the_cations": 0.175, "barriers_ev": {"electrons": -1.211, "holes": 2.994}, "r2scan_gap_at_one_k_point_ev": 1.493, "largest_force_left_ev_angstrom": 0.088, "structure_from_learned_potential": {"lattice_angstrom": [[9.228, 5.328, 0.0], [-9.228, 5.328, 0.0], [0.0, 0.0, 45.084]], "sites_fractional": [["Si", 0.9987, 0.5047, 0.6079], ["Si", 0.1629, 0.8332, 0.6069], ["Si", 0.0014, 0.0044, 0.6085], ["Si", 0.1691, 0.3338, 0.6077], ["Si", 0.3311, 0.6683, 0.61], ["Si", 0.3333, 0.167, 0.6055], ["Si", 0.5007, 0.502, 0.6086], ["Si", 0.6687, 0.8315, 0.6092], ["Si", 0.4984, 0.0005, 0.6077], ["Si", 0.6665, 0.3341, 0.6088], ["Si", 0.8333, 0.6686, 0.6083], ["Si", 0.8354, 0.1708, 0.6097], ["C", 0.1673, 0.6684, 0.5939], ["C", 0.3323, 0.9992, 0.5932], ["C", 0.1665, 0.1677, 0.5931], ["C", 0.3338, 0.5031, 0.595], ["C", 0.5003, 0.833, 0.5955], ["C", 0.5006, 0.3351, 0.5939], ["C", 0.6674, 0.6666, 0.594], ["C", 0.8333, 0.0019, 0.595], ["C", 0.6668, 0.1673, 0.5947], ["C", 0.8316, 0.5018, 0.5941], ["C", 0.9974, 0.8354, 0.5941], ["C", 0.0018, 0.3366, 0.5947], ["Si", 0.1671, 0.6667, 0.5522], ["Si", 0.3332, 0.9996, 0.5516], ["Si", 0.1661, 0.1667, 0.5517], ["Si", 0.3333, 0.5009, 0.5526], ["Si", 0.4999, 0.833, 0.5528], ["Si", 0.5006, 0.3341, 0.5521], ["Si", 0.667, 0.6667, 0.5523], ["Si", 0.8331, 0.0003, 0.5528], ["Si", 0.6669, 0.1667, 0.5526], ["Si", 0.8327, 0.5003, 0.5523], ["Si", 0.999, 0.8336, 0.5521], ["Si", 0.0001, 0.3338, 0.5525], ["C", 0.1667, 0.5, 0.5382], ["C", 0.3333, 0.8333, 0.5382], ["C", 0.1667, 1.0, 0.5382], ["C", 0.3333, 0.3333, 0.5382], ["C", 0.5, 0.6667, 0.5382], ["C", 0.5, 0.1667, 0.5382], ["C", 0.6667, 0.5, 0.5382], ["C", 0.8333, 0.8333, 0.5382], ["C", 0.6667, 1.0, 0.5382], ["C", 0.8333, 0.3333, 0.5382], ["C", 0.0, 0.6667, 0.5382], ["C", 0.0, 0.1667, 0.5382], ["Si", 0.1667, 0.5, 0.4962], ["Si", 0.3333, 0.8333, 0.4962], ["Si", 0.1667, 1.0, 0.4962], ["Si", 0.3333, 0.3333, 0.4962], ["Si", 0.5, 0.6667, 0.4962], ["Si", 0.5, 0.1667, 0.4962], ["Si", 0.6667, 0.5, 0.4962], ["Si", 0.8333, 0.8333, 0.4962], ["Si", 0.6667, 1.0, 0.4962], ["Si", 0.8333, 0.3333, 0.4962], ["Si", 0.0, 0.6667, 0.4962], ["Si", 0.0, 0.1667, 0.4962], ["C", 0.1667, 0.6667, 0.4822], ["C", 0.3333, 0.0, 0.4822], ["C", 0.1667, 0.1667, 0.4822], ["C", 0.3333, 0.5, 0.4822], ["C", 0.5, 0.8333, 0.4822], ["C", 0.5, 0.3333, 0.4822], ["C", 0.6667, 0.6667, 0.4822], ["C", 0.8333, 0.0, 0.4822], ["C", 0.6667, 0.1667, 0.4822], ["C", 0.8333, 0.5, 0.4822], ["C", 0.0, 0.8333, 0.4822], ["C", 0.0, 0.3333, 0.4822], ["Si", 0.1667, 0.6667, 0.4403], ["Si", 0.3333, 0.0, 0.4403], ["Si", 0.1667, 0.1667, 0.4403], ["Si", 0.3333, 0.5, 0.4403], ["Si", 0.5, 0.8333, 0.4403], ["Si", 0.5, 0.3333, 0.4403], ["Si", 0.6667, 0.6667, 0.4403], ["Si", 0.8333, 0.0, 0.4403], ["Si", 0.6667, 0.1667, 0.4403], ["Si", 0.8333, 0.5, 0.4403], ["Si", 0.0, 0.8333, 0.4403], ["Si", 0.0, 0.3333, 0.4403], ["C", 1.0, 0.5, 0.4265], ["C", 0.1667, 0.8333, 0.4265], ["C", 0.0, 0.0, 0.4265], ["C", 0.1667, 0.3333, 0.4265], ["C", 0.3333, 0.6667, 0.4265], ["C", 0.3333, 0.1667, 0.4265], ["C", 0.5, 0.5, 0.4265], ["C", 0.6667, 0.8333, 0.4265], ["C", 0.5, 1.0, 0.4265], ["C", 0.6667, 0.3333, 0.4265], ["C", 0.8333, 0.6667, 0.4265], ["C", 0.8333, 0.1667, 0.4265], ["Si", 1.0, 0.5, 0.3845], ["Si", 0.1667, 0.8333, 0.3845], ["Si", 0.0, 0.0, 0.3845], ["Si", 0.1667, 0.3333, 0.3845], ["Si", 0.3333, 0.6667, 0.3845], ["Si", 0.3333, 0.1667, 0.3845], ["Si", 0.5, 0.5, 0.3845], ["Si", 0.6667, 0.8333, 0.3845], ["Si", 0.5, 1.0, 0.3845], ["Si", 0.6667, 0.3333, 0.3845], ["Si", 0.8333, 0.6667, 0.3845], ["Si", 0.8333, 0.1667, 0.3845], ["C", 0.1667, 0.6667, 0.3705], ["C", 0.3333, 0.0, 0.3705], ["C", 0.1667, 0.1667, 0.3705], ["C", 0.3333, 0.5, 0.3705], ["C", 0.5, 0.8333, 0.3705], ["C", 0.5, 0.3333, 0.3705], ["C", 0.6667, 0.6667, 0.3705], ["C", 0.8333, 0.0, 0.3705], ["C", 0.6667, 0.1667, 0.3705], ["C", 0.8333, 0.5, 0.3705], ["C", 0.0, 0.8333, 0.3705], ["C", 0.0, 0.3333, 0.3705], ["H", 0.1667, 0.6667, 0.3467], ["H", 0.3333, 0.0, 0.3467], ["H", 0.1667, 0.1667, 0.3467], ["H", 0.3333, 0.5, 0.3467], ["H", 0.5, 0.8333, 0.3467], ["H", 0.5, 0.3333, 0.3467], ["H", 0.6667, 0.6667, 0.3467], ["H", 0.8333, 0.0, 0.3467], ["H", 0.6667, 0.1667, 0.3467], ["H", 0.8333, 0.5, 0.3467], ["H", 0.0, 0.8333, 0.3467], ["H", 0.0, 0.3333, 0.3467], ["Si", 0.0038, 0.5034, 0.9986], ["Si", 0.1671, 0.8349, 0.9983], ["Si", 0.0062, 0.006, 0.0005], ["Si", 0.1714, 0.3385, 0.9997], ["Si", 0.3347, 0.6708, 1.0], ["Si", 0.3378, 0.1741, 0.9993], ["Si", 0.5017, 0.5034, 0.0002], ["Si", 0.6683, 0.8366, 0.001], ["Si", 0.5056, 0.0086, 0.999], ["Si", 0.6719, 0.3427, 0.9996], ["Si", 0.8365, 0.6761, 0.9992], ["Si", 0.8354, 0.1725, 0.9998], ["C", 0.1681, 0.6696, 0.0135], ["C", 0.3359, 0.0044, 0.0123], ["C", 0.1718, 0.1727, 0.0137], ["C", 0.3356, 0.5039, 0.0141], ["C", 0.5028, 0.8398, 0.0134], ["C", 0.5034, 0.3382, 0.0142], ["C", 0.6676, 0.6701, 0.0142], ["C", 0.8353, 0.0044, 0.0135], ["C", 0.6703, 0.1735, 0.0138], ["C", 0.8383, 0.5079, 0.0128], ["C", 0.0034, 0.838, 0.0141], ["C", 0.0031, 0.3362, 0.0135], ["Si", 0.1665, 0.667, 0.0553], ["Si", 0.3337, 0.0007, 0.055], ["Si", 0.1679, 0.1678, 0.0557], ["Si", 0.3335, 0.5004, 0.0558], ["Si", 0.5003, 0.8346, 0.0556], ["Si", 0.5005, 0.334, 0.0558], ["Si", 0.6668, 0.667, 0.0559], ["Si", 0.8335, 0.0007, 0.0557], ["Si", 0.6672, 0.1679, 0.0556], ["Si", 0.8344, 0.5016, 0.0552], ["Si", 0.0007, 0.8337, 0.0556], ["Si", 0.0006, 0.3338, 0.0555], ["C", 0.1667, 0.5, 0.0697], ["C", 0.3333, 0.8333, 0.0697], ["C", 0.1667, 1.0, 0.0697], ["C", 0.3333, 0.3333, 0.0697], ["C", 0.5, 0.6667, 0.0697], ["C", 0.5, 0.1667, 0.0697], ["C", 0.6667, 0.5, 0.0697], ["C", 0.8333, 0.8333, 0.0697], ["C", 0.6667, 1.0, 0.0697], ["C", 0.8333, 0.3333, 0.0697], ["C", 0.0, 0.6667, 0.0697], ["C", 0.0, 0.1667, 0.0697], ["Si", 0.1667, 0.5, 0.1117], ["Si", 0.3333, 0.8333, 0.1117], ["Si", 0.1667, 1.0, 0.1117], ["Si", 0.3333, 0.3333, 0.1117], ["Si", 0.5, 0.6667, 0.1117], ["Si", 0.5, 0.1667, 0.1117], ["Si", 0.6667, 0.5, 0.1117], ["Si", 0.8333, 0.8333, 0.1117], ["Si", 0.6667, 1.0, 0.1117], ["Si", 0.8333, 0.3333, 0.1117], ["Si", 0.0, 0.6667, 0.1117], ["Si", 0.0, 0.1667, 0.1117], ["C", 0.1667, 0.6667, 0.1257], ["C", 0.3333, 0.0, 0.1257], ["C", 0.1667, 0.1667, 0.1257], ["C", 0.3333, 0.5, 0.1257], ["C", 0.5, 0.8333, 0.1257], ["C", 0.5, 0.3333, 0.1257], ["C", 0.6667, 0.6667, 0.1257], ["C", 0.8333, 0.0, 0.1257], ["C", 0.6667, 0.1667, 0.1257], ["C", 0.8333, 0.5, 0.1257], ["C", 0.0, 0.8333, 0.1257], ["C", 0.0, 0.3333, 0.1257], ["Si", 0.1667, 0.6667, 0.1676], ["Si", 0.3333, 0.0, 0.1676], ["Si", 0.1667, 0.1667, 0.1676], ["Si", 0.3333, 0.5, 0.1676], ["Si", 0.5, 0.8333, 0.1676], ["Si", 0.5, 0.3333, 0.1676], ["Si", 0.6667, 0.6667, 0.1676], ["Si", 0.8333, 0.0, 0.1676], ["Si", 0.6667, 0.1667, 0.1676], ["Si", 0.8333, 0.5, 0.1676], ["Si", 0.0, 0.8333, 0.1676], ["Si", 0.0, 0.3333, 0.1676], ["C", 1.0, 0.5, 0.1814], ["C", 0.1667, 0.8333, 0.1814], ["C", 0.0, 0.0, 0.1814], ["C", 0.1667, 0.3333, 0.1814], ["C", 0.3333, 0.6667, 0.1814], ["C", 0.3333, 0.1667, 0.1814], ["C", 0.5, 0.5, 0.1814], ["C", 0.6667, 0.8333, 0.1814], ["C", 0.5, 1.0, 0.1814], ["C", 0.6667, 0.3333, 0.1814], ["C", 0.8333, 0.6667, 0.1814], ["C", 0.8333, 0.1667, 0.1814], ["Si", 1.0, 0.5, 0.2234], ["Si", 0.1667, 0.8333, 0.2234], ["Si", 0.0, 0.0, 0.2234], ["Si", 0.1667, 0.3333, 0.2234], ["Si", 0.3333, 0.6667, 0.2234], ["Si", 0.3333, 0.1667, 0.2234], ["Si", 0.5, 0.5, 0.2234], ["Si", 0.6667, 0.8333, 0.2234], ["Si", 0.5, 1.0, 0.2234], ["Si", 0.6667, 0.3333, 0.2234], ["Si", 0.8333, 0.6667, 0.2234], ["Si", 0.8333, 0.1667, 0.2234], ["C", 0.1667, 0.6667, 0.2374], ["C", 0.3333, 0.0, 0.2374], ["C", 0.1667, 0.1667, 0.2374], ["C", 0.3333, 0.5, 0.2374], ["C", 0.5, 0.8333, 0.2374], ["C", 0.5, 0.3333, 0.2374], ["C", 0.6667, 0.6667, 0.2374], ["C", 0.8333, 0.0, 0.2374], ["C", 0.6667, 0.1667, 0.2374], ["C", 0.8333, 0.5, 0.2374], ["C", 0.0, 0.8333, 0.2374], ["C", 0.0, 0.3333, 0.2374], ["H", 0.1667, 0.6667, 0.2611], ["H", 0.3333, 0.0, 0.2611], ["H", 0.1667, 0.1667, 0.2611], ["H", 0.3333, 0.5, 0.2611], ["H", 0.5, 0.8333, 0.2611], ["H", 0.5, 0.3333, 0.2611], ["H", 0.6667, 0.6667, 0.2611], ["H", 0.8333, 0.0, 0.2611], ["H", 0.6667, 0.1667, 0.2611], ["H", 0.8333, 0.5, 0.2611], ["H", 0.0, 0.8333, 0.2611], ["H", 0.0, 0.3333, 0.2611], ["O", 0.154, 0.8324, 0.6427], ["Ga", 0.6583, 0.619, 0.668], ["O", 0.5471, 0.8625, 0.9164], ["O", 0.63, 0.4597, 0.6953], ["O", 0.7754, 0.943, 0.7398], ["O", 0.3174, 0.7963, 0.8113], ["O", 0.7173, 0.8724, 0.8603], ["O", 0.4299, 0.714, 0.855], ["O", 0.1491, 0.6618, 0.7632], ["O", 0.6043, 0.5408, 0.8691], ["O", 0.7093, 0.7331, 0.7031], ["O", 0.4974, 0.3099, 0.9134], ["O", 0.1359, 0.4282, 0.7361], ["Ga", 0.3618, 0.3611, 0.9359], ["La", 0.9184, 0.4774, 0.7469], ["Ga", 0.1037, 0.2883, 0.8765], ["O", 0.1842, 0.9727, 0.8027], ["O", 0.4805, 0.9959, 0.6443], ["Ga", 0.6712, 0.4903, 0.8374], ["O", 0.5522, 0.8757, 0.6955], ["O", 0.2216, 0.2656, 0.907], ["Ga", 0.4884, 0.702, 0.9412], ["O", 0.0533, 0.0883, 0.869], ["O", 0.6603, 0.3305, 0.6445], ["Ga", 0.1711, 0.1694, 0.6664], ["Ga", 0.4934, 0.9547, 0.822], ["Ga", 0.4008, 0.834, 0.671], ["La", 0.7343, 0.5459, 0.9204], ["O", 0.8361, 0.6753, 0.6464], ["O", 0.2508, 0.5001, 0.798], ["O", 0.6527, 0.9581, 0.805], ["Ga", 0.8548, 0.8866, 0.9438], ["Ga", 0.6315, 0.2635, 0.7872], ["O", 0.3528, 0.1938, 0.9626], ["Ga", 0.1057, 0.2964, 0.8079], ["O", 0.3775, 0.1804, 0.8591], ["O", 0.2605, 0.4435, 0.8565], ["Ga", 0.5949, 0.7949, 0.727], ["O", 0.8277, 0.3554, 0.7961], ["Ga", 0.7732, 0.047, 0.7719], ["O", 0.1434, 0.0965, 0.7479], ["Ga", 0.8775, 0.7437, 0.7238], ["O", 0.8379, 0.1827, 0.9626], ["Ga", 0.5501, 0.1972, 0.8773], ["O", 0.1744, 0.3412, 0.9626], ["O", 0.5567, 0.1554, 0.6956], ["Ga", 0.1997, 0.9927, 0.7194], ["Ga", 0.8083, 0.6912, 0.7878], ["O", 0.0102, 0.0117, 0.9648], ["Ga", 0.6925, 0.8246, 0.8228], ["O", 0.983, 0.183, 0.7756], ["Ga", 0.0125, 0.3378, 0.9448], ["La", 0.079, 0.4306, 0.6775], ["O", 0.4395, 0.5549, 0.9142], ["Ga", 0.0149, 0.7539, 0.6705], ["O", 0.5247, 0.0322, 0.9623], ["O", 0.3219, 0.6701, 0.6472], ["O", 0.0699, 0.5576, 0.8485], ["O", 0.2916, 0.1559, 0.6953], ["Ga", 0.8686, 0.9515, 0.8843], ["O", 0.1613, 0.8271, 0.9629], ["O", 0.4535, 0.7322, 0.7536], ["O", 0.8433, 0.6032, 0.8185], ["Ga", 0.8927, 0.3939, 0.8348], ["Ga", 0.4348, 0.4555, 0.7929], ["O", 0.9881, 0.8012, 0.7607], ["Ga", 0.705, 0.3392, 0.6833], ["O", 0.7206, 0.3532, 0.8567], ["O", 0.5053, 0.5094, 0.6445], ["O", 0.1774, 0.3258, 0.6443], ["O", 0.9948, 0.5183, 0.6436], ["O", 0.6696, 0.3496, 0.9634], ["Ga", 0.2736, 0.5856, 0.7588], ["O", 0.414, 0.4502, 0.7523], ["O", 0.2647, 0.2692, 0.8056], ["Ga", 0.3955, 0.0866, 0.6705], ["O", 0.5044, 0.0065, 0.8615], ["Ga", 0.5158, 0.1934, 0.9428], ["O", 0.0115, 0.0192, 0.6452], ["O", 0.3402, 0.6743, 0.9642], ["O", 0.6692, 0.8352, 0.9634], ["O", 0.8594, 0.8859, 0.7981], ["Ga", 0.1009, 0.2371, 0.7372], ["Ga", 0.3402, 0.1519, 0.8185], ["Ga", 0.1488, 0.8046, 0.9235], ["O", 0.743, 0.5903, 0.7515], ["O", 0.004, 0.4886, 0.9627], ["O", 0.324, 0.1612, 0.6418], ["O", 0.4785, 0.1031, 0.8047], ["Ga", 0.0422, 0.9813, 0.7798], ["O", 0.4987, 0.5064, 0.9636], ["Ga", 0.5645, 0.4478, 0.7337], ["O", 0.8295, 0.6948, 0.9634], ["Ga", 0.227, 0.114, 0.8882], ["O", 0.8457, 0.0412, 0.9181], ["O", 0.9815, 0.6364, 0.909], ["Ga", 0.5183, 0.1044, 0.7347], ["Ga", 0.2571, 0.6131, 0.8321], ["O", 0.054, 0.2006, 0.697], ["O", 0.2518, 0.9818, 0.9068], ["O", 0.5412, 0.3651, 0.8081], ["Ga", 0.4433, 0.5565, 0.8734], ["O", 0.6275, 0.1653, 0.9122], ["O", 0.2534, 0.725, 0.9014], ["Ga", 0.081, 0.5631, 0.8902], ["O", 0.0176, 0.8962, 0.6989], ["O", 0.6765, 0.8187, 0.6452], ["Ga", 0.4342, 0.8427, 0.8847], ["O", 0.5743, 0.2937, 0.7498], ["La", 0.8112, 0.0051, 0.6802], ["Ga", 0.229, 0.8461, 0.7798], ["O", 0.6025, 0.6372, 0.8063], ["O", 0.2919, 0.9031, 0.6905], ["O", 0.9499, 0.6322, 0.7036], ["O", 0.671, 0.1332, 0.7589], ["O", 0.031, 0.3767, 0.9036], ["O", 0.8564, 0.3416, 0.703], ["O", 0.8458, 0.1803, 0.6457], ["Ga", 0.6838, 0.0471, 0.9323], ["O", 0.8539, 0.8025, 0.9086], ["O", 0.3275, 0.979, 0.7476], ["O", 0.9843, 0.2774, 0.8389]]}, "structure_after_r2scan": {"lattice_angstrom": [[9.228, 5.328, 0.0], [-9.228, 5.328, 0.0], [0.0, 0.0, 45.084]], "sites_fractional": [["Si", 0.0021, 0.51, 0.6086], ["Si", 0.1639, 0.8364, 0.6062], ["Si", 0.9991, 0.9998, 0.6076], ["Si", 0.1693, 0.3306, 0.6084], ["Si", 0.3319, 0.6635, 0.6083], ["Si", 0.3339, 0.1663, 0.6061], ["Si", 0.5003, 0.5001, 0.6087], ["Si", 0.6646, 0.8321, 0.6075], ["Si", 0.4939, 0.9926, 0.6071], ["Si", 0.6666, 0.331, 0.6092], ["Si", 0.8304, 0.6653, 0.6091], ["Si", 0.8338, 0.1658, 0.6104], ["C", 0.1683, 0.6702, 0.5939], ["C", 0.3326, 1.0, 0.5928], ["C", 0.1662, 0.1654, 0.5934], ["C", 0.3327, 0.4978, 0.5945], ["C", 0.4975, 0.8298, 0.5936], ["C", 0.5016, 0.3336, 0.5944], ["C", 0.6662, 0.6659, 0.5942], ["C", 0.8332, 0.001, 0.5944], ["C", 0.6651, 0.1632, 0.5958], ["C", 0.8318, 0.4995, 0.5948], ["C", 0.995, 0.8313, 0.5939], ["C", 0.0014, 0.337, 0.5966], ["Si", 0.1671, 0.6672, 0.5521], ["Si", 0.3333, 0.9998, 0.5515], ["Si", 0.1664, 0.1665, 0.5518], ["Si", 0.3333, 0.4995, 0.5524], ["Si", 0.4994, 0.8324, 0.552], ["Si", 0.5007, 0.3337, 0.5523], ["Si", 0.6669, 0.6664, 0.5523], ["Si", 0.8333, 0.0004, 0.5524], ["Si", 0.6665, 0.1659, 0.5528], ["Si", 0.8328, 0.5, 0.5525], ["Si", 0.9981, 0.8324, 0.552], ["Si", 0.0002, 0.3342, 0.5531], ["C", 0.1667, 0.5, 0.5382], ["C", 0.3333, 0.8333, 0.5382], ["C", 0.1667, 1.0, 0.5382], ["C", 0.3333, 0.3333, 0.5382], ["C", 0.5, 0.6667, 0.5382], ["C", 0.5, 0.1667, 0.5382], ["C", 0.6667, 0.5, 0.5382], ["C", 0.8333, 0.8333, 0.5382], ["C", 0.6667, 1.0, 0.5382], ["C", 0.8333, 0.3333, 0.5382], ["C", 0.0, 0.6667, 0.5382], ["C", 0.0, 0.1667, 0.5382], ["Si", 0.1667, 0.5, 0.4962], ["Si", 0.3333, 0.8333, 0.4962], ["Si", 0.1667, 1.0, 0.4962], ["Si", 0.3333, 0.3333, 0.4962], ["Si", 0.5, 0.6667, 0.4962], ["Si", 0.5, 0.1667, 0.4962], ["Si", 0.6667, 0.5, 0.4962], ["Si", 0.8333, 0.8333, 0.4962], ["Si", 0.6667, 1.0, 0.4962], ["Si", 0.8333, 0.3333, 0.4962], ["Si", 0.0, 0.6667, 0.4962], ["Si", 0.0, 0.1667, 0.4962], ["C", 0.1667, 0.6667, 0.4822], ["C", 0.3333, 0.0, 0.4822], ["C", 0.1667, 0.1667, 0.4822], ["C", 0.3333, 0.5, 0.4822], ["C", 0.5, 0.8333, 0.4822], ["C", 0.5, 0.3333, 0.4822], ["C", 0.6667, 0.6667, 0.4822], ["C", 0.8333, 0.0, 0.4822], ["C", 0.6667, 0.1667, 0.4822], ["C", 0.8333, 0.5, 0.4822], ["C", 0.0, 0.8333, 0.4822], ["C", 0.0, 0.3333, 0.4822], ["Si", 0.1667, 0.6667, 0.4403], ["Si", 0.3333, 0.0, 0.4403], ["Si", 0.1667, 0.1667, 0.4403], ["Si", 0.3333, 0.5, 0.4403], ["Si", 0.5, 0.8333, 0.4403], ["Si", 0.5, 0.3333, 0.4403], ["Si", 0.6667, 0.6667, 0.4403], ["Si", 0.8333, 0.0, 0.4403], ["Si", 0.6667, 0.1667, 0.4403], ["Si", 0.8333, 0.5, 0.4403], ["Si", 0.0, 0.8333, 0.4403], ["Si", 0.0, 0.3333, 0.4403], ["C", 1.0, 0.5, 0.4265], ["C", 0.1667, 0.8333, 0.4265], ["C", 0.0, 0.0, 0.4265], ["C", 0.1667, 0.3333, 0.4265], ["C", 0.3333, 0.6667, 0.4265], ["C", 0.3333, 0.1667, 0.4265], ["C", 0.5, 0.5, 0.4265], ["C", 0.6667, 0.8333, 0.4265], ["C", 0.5, 1.0, 0.4265], ["C", 0.6667, 0.3333, 0.4265], ["C", 0.8333, 0.6667, 0.4265], ["C", 0.8333, 0.1667, 0.4265], ["Si", 1.0, 0.5, 0.3845], ["Si", 0.1667, 0.8333, 0.3845], ["Si", 0.0, 0.0, 0.3845], ["Si", 0.1667, 0.3333, 0.3845], ["Si", 0.3333, 0.6667, 0.3845], ["Si", 0.3333, 0.1667, 0.3845], ["Si", 0.5, 0.5, 0.3845], ["Si", 0.6667, 0.8333, 0.3845], ["Si", 0.5, 1.0, 0.3845], ["Si", 0.6667, 0.3333, 0.3845], ["Si", 0.8333, 0.6667, 0.3845], ["Si", 0.8333, 0.1667, 0.3845], ["C", 0.1667, 0.6667, 0.3705], ["C", 0.3333, 0.0, 0.3705], ["C", 0.1667, 0.1667, 0.3705], ["C", 0.3333, 0.5, 0.3705], ["C", 0.5, 0.8333, 0.3705], ["C", 0.5, 0.3333, 0.3705], ["C", 0.6667, 0.6667, 0.3705], ["C", 0.8333, 0.0, 0.3705], ["C", 0.6667, 0.1667, 0.3705], ["C", 0.8333, 0.5, 0.3705], ["C", 0.0, 0.8333, 0.3705], ["C", 0.0, 0.3333, 0.3705], ["H", 0.1667, 0.6667, 0.3467], ["H", 0.3333, 0.0, 0.3467], ["H", 0.1667, 0.1667, 0.3467], ["H", 0.3333, 0.5, 0.3467], ["H", 0.5, 0.8333, 0.3467], ["H", 0.5, 0.3333, 0.3467], ["H", 0.6667, 0.6667, 0.3467], ["H", 0.8333, 0.0, 0.3467], ["H", 0.6667, 0.1667, 0.3467], ["H", 0.8333, 0.5, 0.3467], ["H", 0.0, 0.8333, 0.3467], ["H", 0.0, 0.3333, 0.3467], ["Si", 0.0012, 0.498, 0.9985], ["Si", 0.1637, 0.8287, 0.9983], ["Si", 0.0023, 0.0006, 0.0001], ["Si", 0.1693, 0.3335, 0.9998], ["Si", 0.3315, 0.6661, 0.0001], ["Si", 0.3341, 0.1678, 0.9999], ["Si", 0.4998, 0.5004, 0.0004], ["Si", 0.6657, 0.8323, 0.0014], ["Si", 0.5026, 0.0021, 0.9995], ["Si", 0.6684, 0.336, 0.9996], ["Si", 0.8335, 0.67, 0.9997], ["Si", 0.8322, 0.1663, 0.9998], ["C", 0.1653, 0.6648, 0.0135], ["C", 0.333, 0.9989, 0.0123], ["C", 0.1683, 0.1675, 0.0136], ["C", 0.3333, 0.4997, 0.014], ["C", 0.5, 0.8346, 0.0136], ["C", 0.501, 0.3343, 0.0139], ["C", 0.6657, 0.6663, 0.0143], ["C", 0.8331, 0.0, 0.0136], ["C", 0.6677, 0.1684, 0.0138], ["C", 0.8355, 0.5023, 0.0126], ["C", 0.0011, 0.8337, 0.0139], ["C", 0.0007, 0.3315, 0.0133], ["Si", 0.1659, 0.6661, 0.0554], ["Si", 0.3331, 0.9995, 0.0551], ["Si", 0.1671, 0.1668, 0.0557], ["Si", 0.333, 0.4996, 0.0558], ["Si", 0.4999, 0.8338, 0.0557], ["Si", 0.5002, 0.3336, 0.0557], ["Si", 0.6663, 0.6663, 0.056], ["Si", 0.8331, 1.0, 0.0558], ["Si", 0.6669, 0.167, 0.0557], ["Si", 0.834, 0.5007, 0.0552], ["Si", 0.0003, 0.8331, 0.0555], ["Si", 0.0002, 0.333, 0.0555], ["C", 0.1667, 0.5, 0.0697], ["C", 0.3333, 0.8333, 0.0697], ["C", 0.1667, 1.0, 0.0697], ["C", 0.3333, 0.3333, 0.0697], ["C", 0.5, 0.6667, 0.0697], ["C", 0.5, 0.1667, 0.0697], ["C", 0.6667, 0.5, 0.0697], ["C", 0.8333, 0.8333, 0.0697], ["C", 0.6667, 1.0, 0.0697], ["C", 0.8333, 0.3333, 0.0697], ["C", 0.0, 0.6667, 0.0697], ["C", 0.0, 0.1667, 0.0697], ["Si", 0.1667, 0.5, 0.1117], ["Si", 0.3333, 0.8333, 0.1117], ["Si", 0.1667, 1.0, 0.1117], ["Si", 0.3333, 0.3333, 0.1117], ["Si", 0.5, 0.6667, 0.1117], ["Si", 0.5, 0.1667, 0.1117], ["Si", 0.6667, 0.5, 0.1117], ["Si", 0.8333, 0.8333, 0.1117], ["Si", 0.6667, 1.0, 0.1117], ["Si", 0.8333, 0.3333, 0.1117], ["Si", 0.0, 0.6667, 0.1117], ["Si", 0.0, 0.1667, 0.1117], ["C", 0.1667, 0.6667, 0.1257], ["C", 0.3333, 0.0, 0.1257], ["C", 0.1667, 0.1667, 0.1257], ["C", 0.3333, 0.5, 0.1257], ["C", 0.5, 0.8333, 0.1257], ["C", 0.5, 0.3333, 0.1257], ["C", 0.6667, 0.6667, 0.1257], ["C", 0.8333, 0.0, 0.1257], ["C", 0.6667, 0.1667, 0.1257], ["C", 0.8333, 0.5, 0.1257], ["C", 0.0, 0.8333, 0.1257], ["C", 0.0, 0.3333, 0.1257], ["Si", 0.1667, 0.6667, 0.1676], ["Si", 0.3333, 0.0, 0.1676], ["Si", 0.1667, 0.1667, 0.1676], ["Si", 0.3333, 0.5, 0.1676], ["Si", 0.5, 0.8333, 0.1676], ["Si", 0.5, 0.3333, 0.1676], ["Si", 0.6667, 0.6667, 0.1676], ["Si", 0.8333, 0.0, 0.1676], ["Si", 0.6667, 0.1667, 0.1676], ["Si", 0.8333, 0.5, 0.1676], ["Si", 0.0, 0.8333, 0.1676], ["Si", 0.0, 0.3333, 0.1676], ["C", 1.0, 0.5, 0.1814], ["C", 0.1667, 0.8333, 0.1814], ["C", 0.0, 0.0, 0.1814], ["C", 0.1667, 0.3333, 0.1814], ["C", 0.3333, 0.6667, 0.1814], ["C", 0.3333, 0.1667, 0.1814], ["C", 0.5, 0.5, 0.1814], ["C", 0.6667, 0.8333, 0.1814], ["C", 0.5, 1.0, 0.1814], ["C", 0.6667, 0.3333, 0.1814], ["C", 0.8333, 0.6667, 0.1814], ["C", 0.8333, 0.1667, 0.1814], ["Si", 1.0, 0.5, 0.2234], ["Si", 0.1667, 0.8333, 0.2234], ["Si", 0.0, 0.0, 0.2234], ["Si", 0.1667, 0.3333, 0.2234], ["Si", 0.3333, 0.6667, 0.2234], ["Si", 0.3333, 0.1667, 0.2234], ["Si", 0.5, 0.5, 0.2234], ["Si", 0.6667, 0.8333, 0.2234], ["Si", 0.5, 1.0, 0.2234], ["Si", 0.6667, 0.3333, 0.2234], ["Si", 0.8333, 0.6667, 0.2234], ["Si", 0.8333, 0.1667, 0.2234], ["C", 0.1667, 0.6667, 0.2374], ["C", 0.3333, 0.0, 0.2374], ["C", 0.1667, 0.1667, 0.2374], ["C", 0.3333, 0.5, 0.2374], ["C", 0.5, 0.8333, 0.2374], ["C", 0.5, 0.3333, 0.2374], ["C", 0.6667, 0.6667, 0.2374], ["C", 0.8333, 0.0, 0.2374], ["C", 0.6667, 0.1667, 0.2374], ["C", 0.8333, 0.5, 0.2374], ["C", 0.0, 0.8333, 0.2374], ["C", 0.0, 0.3333, 0.2374], ["H", 0.1667, 0.6667, 0.2611], ["H", 0.3333, 0.0, 0.2611], ["H", 0.1667, 0.1667, 0.2611], ["H", 0.3333, 0.5, 0.2611], ["H", 0.5, 0.8333, 0.2611], ["H", 0.5, 0.3333, 0.2611], ["H", 0.6667, 0.6667, 0.2611], ["H", 0.8333, 0.0, 0.2611], ["H", 0.6667, 0.1667, 0.2611], ["H", 0.8333, 0.5, 0.2611], ["H", 0.0, 0.8333, 0.2611], ["H", 0.0, 0.3333, 0.2611], ["O", 0.1564, 0.8544, 0.6423], ["Ga", 0.6555, 0.5482, 0.6683], ["O", 0.5344, 0.8307, 0.9168], ["O", 0.5971, 0.3965, 0.6965], ["O", 0.7575, 0.8884, 0.7409], ["O", 0.2972, 0.7452, 0.8104], ["O", 0.697, 0.836, 0.8594], ["O", 0.4109, 0.6689, 0.8542], ["O", 0.1244, 0.6085, 0.7641], ["O", 0.5827, 0.5027, 0.8679], ["O", 0.6897, 0.6777, 0.7021], ["O", 0.4864, 0.301, 0.9158], ["O", 0.1083, 0.3818, 0.7351], ["Ga", 0.3459, 0.3383, 0.9363], ["La", 0.8939, 0.4235, 0.7465], ["Ga", 0.0801, 0.2523, 0.8777], ["O", 0.1618, 0.9202, 0.8024], ["O", 0.463, 0.9679, 0.6435], ["Ga", 0.6351, 0.4326, 0.8371], ["O", 0.5476, 0.8494, 0.6978], ["O", 0.2065, 0.2352, 0.9065], ["Ga", 0.4781, 0.6718, 0.9428], ["O", 0.0323, 0.0546, 0.8693], ["O", 0.6731, 0.3381, 0.6456], ["Ga", 0.1661, 0.1529, 0.6653], ["Ga", 0.4727, 0.9019, 0.8214], ["Ga", 0.4106, 0.803, 0.6697], ["La", 0.722, 0.5234, 0.9219], ["O", 0.8306, 0.6628, 0.6468], ["O", 0.2294, 0.4493, 0.7974], ["O", 0.6286, 0.9017, 0.8039], ["Ga", 0.8461, 0.8681, 0.9446], ["Ga", 0.5987, 0.2036, 0.7856], ["O", 0.3445, 0.1814, 0.9631], ["Ga", 0.0737, 0.2447, 0.8083], ["O", 0.359, 0.1364, 0.8593], ["O", 0.2365, 0.4009, 0.8561], ["Ga", 0.5796, 0.7447, 0.7259], ["O", 0.7943, 0.2995, 0.7941], ["Ga", 0.7454, 0.9966, 0.7708], ["O", 0.1071, 0.046, 0.7496], ["Ga", 0.856, 0.6845, 0.7222], ["O", 0.8323, 0.1704, 0.9624], ["Ga", 0.5312, 0.1432, 0.8749], ["O", 0.1713, 0.3326, 0.9622], ["O", 0.501, 0.0877, 0.6935], ["Ga", 0.1625, 0.9491, 0.7217], ["Ga", 0.779, 0.63, 0.7876], ["O", 0.0013, 0.0026, 0.9642], ["Ga", 0.6681, 0.77, 0.823], ["O", 0.9506, 0.1441, 0.775], ["Ga", 0.0045, 0.3248, 0.9455], ["La", 0.0236, 0.3726, 0.676], ["O", 0.4111, 0.5254, 0.9139], ["Ga", 0.0424, 0.7109, 0.6712], ["O", 0.5197, 0.0198, 0.9625], ["O", 0.3255, 0.6516, 0.6446], ["O", 0.0491, 0.5201, 0.8471], ["O", 0.2533, 0.09, 0.6938], ["Ga", 0.8444, 0.9208, 0.8843], ["O", 0.154, 0.8149, 0.9628], ["O", 0.4308, 0.6743, 0.751], ["O", 0.8119, 0.5374, 0.8184], ["Ga", 0.8673, 0.3609, 0.8323], ["Ga", 0.3989, 0.3999, 0.7933], ["O", 0.9601, 0.7434, 0.7602], ["Ga", 0.6558, 0.264, 0.6828], ["O", 0.6918, 0.301, 0.8547], ["O", 0.5037, 0.5014, 0.6447], ["O", 0.1731, 0.3149, 0.6454], ["O", 0.012, 0.5405, 0.6452], ["O", 0.6631, 0.3359, 0.9631], ["Ga", 0.2498, 0.5349, 0.7577], ["O", 0.3801, 0.3892, 0.7526], ["O", 0.2288, 0.2119, 0.807], ["Ga", 0.3296, 0.0053, 0.6666], ["O", 0.4869, 0.9576, 0.8606], ["Ga", 0.5061, 0.1783, 0.9429], ["O", 0.0052, 0.0093, 0.6443], ["O", 0.3346, 0.6667, 0.9643], ["O", 0.6641, 0.8286, 0.9637], ["O", 0.8375, 0.8238, 0.8], ["Ga", 0.0711, 0.1912, 0.7378], ["Ga", 0.3155, 0.1021, 0.8188], ["Ga", 0.1395, 0.7736, 0.9241], ["O", 0.7158, 0.5308, 0.7511], ["O", 0.0002, 0.4797, 0.9623], ["O", 0.326, 0.1555, 0.6426], ["O", 0.4516, 0.0486, 0.8052], ["Ga", 0.0133, 0.9188, 0.7805], ["O", 0.4953, 0.5052, 0.9633], ["Ga", 0.5337, 0.3901, 0.7347], ["O", 0.8236, 0.6835, 0.9636], ["Ga", 0.2072, 0.0802, 0.8886], ["O", 0.8283, 0.0207, 0.9168], ["O", 0.9682, 0.6114, 0.9083], ["Ga", 0.4844, 0.0418, 0.7326], ["Ga", 0.2351, 0.564, 0.8318], ["O", 0.0406, 0.1635, 0.6972], ["O", 0.2349, 0.9492, 0.9065], ["O", 0.5047, 0.3076, 0.8075], ["Ga", 0.4185, 0.5098, 0.8738], ["O", 0.6037, 0.1341, 0.9115], ["O", 0.2369, 0.6917, 0.9003], ["Ga", 0.0622, 0.534, 0.8888], ["O", 0.9963, 0.8399, 0.6992], ["O", 0.6587, 0.8316, 0.6432], ["Ga", 0.4213, 0.7967, 0.8848], ["O", 0.5337, 0.2289, 0.749], ["La", 0.808, 0.9537, 0.6797], ["Ga", 0.206, 0.7935, 0.7795], ["O", 0.5776, 0.5828, 0.8056], ["O", 0.2515, 0.8126, 0.6877], ["O", 0.9331, 0.5761, 0.703], ["O", 0.631, 0.0685, 0.7581], ["O", 0.0163, 0.3509, 0.9037], ["O", 0.8087, 0.2751, 0.7041], ["O", 0.8429, 0.1684, 0.6469], ["Ga", 0.6657, 0.0189, 0.9332], ["O", 0.832, 0.7771, 0.9093], ["O", 0.2922, 0.9212, 0.746], ["O", 0.9578, 0.2411, 0.8386]]}, "definitions": "The barrier for holes is the channel's valence edge less the insulator's, and that for electrons is the insulator's conduction edge less the channel's. By our own rule, the glass's valence edge passes over one filled level for every 20 anions, which in oxides usually puts it 0.2 to 0.7 eV under the highest, and with nitrogen can put it further. Its conduction edge passes over up to as many empty levels that are spread over fewer than ten atoms.", "run_times": ["r²SCAN and HSE06 on the channel's crystal (8 atoms): 8 s on 16 vCPUs (Intel Xeon).", "melt, quench and vibrations of the glass with PET-MAD, 6 runs (120 atoms): 1,755 to 3,401 s each on 4 vCPUs (AMD EPYC, Intel Xeon).", "r²SCAN relaxation of the glass in the DFT code, 6 runs (120 atoms): 153 to 1,069 s each on 16 vCPUs (AMD EPYC, Intel Xeon).", "levels of the glass in the DFT code, once with HSE06 and twice with dielectric-dependent PBE0, 6 runs (120 atoms): 466 to 1,657 s each on 16 vCPUs (AMD EPYC, Intel Xeon).", "melt and quench of the insulator on the channel with PET-MAD, 10 runs (290 atoms): 1,065 to 2,016 s each on 16 vCPUs (AMD EPYC).", "r²SCAN relaxation of the stack in the DFT code, 10 runs (386 atoms): 234 to 537 s each on 16 vCPUs (Intel Xeon)."]}